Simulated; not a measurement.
{"formula": "Na3Ga3Te2O12", "space_group": "Ia-3d", "property": "effective masses", "method": {"name": "r²SCAN without spin–orbit coupling or phonons, as the bare bands' conductivity masses, averaged over each edge's carriers at 300 K", "program": "The DFT code and BoltzTraP2 26.3.1", "known_error": "We have no test on bands as narrow as its holes', whose masses depend strongly on the functional, and whose real carriers often hop as small polarons, while in our tests the electrons' masses of 12 semiconductors were 8% off HSE06's."}, "notes": ["The distance to the next band is the least at one k-point, among the states within 0.1 eV of the edge.", "The remaining notes are on the crystal's structure and ground state.", "The gap in r²SCAN is typically 20 to 30% too narrow, by our tests."], "structure": {"cell": {"a": 12.372}, "sites": [["Na", "24c", 0.125, 0, 0.25], ["Ga", "24d", 0.375, 0, 0.25], ["Te", "16a", 0, 0, 0], ["O", "96h", 0.0304, 0.0465, 0.6451]], "relaxed_in": "r²SCAN", "starting_structure": "a calculated one from the Materials Project"}, "values": {"electron_mass_mₑ": 0.38, "electron_density_of_states_mass_mₑ": 0.37, "effective_density_of_conduction_states_at_300_K_per_cm3": 5.7e+18, "conduction_bottom_at": "Γ", "distance_to_the_next_conduction_band_eV": 1.63, "hole_mass_mₑ": 5.9, "hole_density_of_states_mass_mₑ": 8.0, "effective_density_of_valence_states_at_300_K_per_cm3": 5.7e+20, "valence_top_at": "Γ", "distance_to_the_next_valence_band_eV": 0.0}, "ground_state": {"method": "r²SCAN", "program": "dft", "energy_above_hull_meV_per_atom": 0, "magnetic_order": "none"}, "notes_on_the_results": {"notes": ["Three bands meet at the valence top, to within 5 meV."]}, "run_times": {"this_property": ["r²SCAN single point with band energies, 7 runs (80 atoms, 3×3×3 k-mesh): from 14 s (bands at 11 k-points) to 3.8 min (bands at 320 k-points) on 16 vCPUs, summing to 10 min.", "BoltzTraP2, band interpolation and Boltzmann transport (80 atoms, 19 bands, 86 irreducible k-points): 6 s on 4 vCPUs (AMD EPYC).", "Together these used 2.7 vCPU-hours."]}}